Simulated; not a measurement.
{"formula": "La3Ni3RhGe4", "space_group": "Immm", "property": "random alloy", "of": {"alloy": "La3(Ni1-xRhx)4Ge4", "x": 0.25}, "method": {"name": "r²SCAN on a special quasirandom cell of 55 atoms, at 0 K and without the entropy of mixing", "program": "The DFT code, and icet 4.0 for the arrangement", "known_error": "We have no test on such alloys, and in our tests on eight alloys of two metals, the mixing energy missed the measured or fitted one by 17 meV per atom on average, and by 48 in Cu–Au."}, "notes": ["Neither end member was found to have moments, and the cell was calculated without spin.", "The distances are means over each shared site's 3 or 4 nearest atoms.", "Rh is spread evenly over 2 kinds of site, though real atoms may prefer one.", "The formation energy is relative to double hcp La, ferromagnetic fcc Ni, fcc Rh and diamond Ge."], "structure": {"cell": {"a": 4.223, "b": 4.218, "c": 24.264}, "sites": [["La", "2a", 0, 0, 0], ["La", "4j", 0.5, 0, 0.3504], [{"Ni": 0.75, "Rh": 0.25}, "4i", 0, 0, 0.2487], [{"Ni": 0.75, "Rh": 0.25}, "4j", 0.5, 0, 0.1003], ["Ge", "4i", 0, 0, 0.4473], ["Ge", "4j", 0.5, 0, 0.2008]], "relaxed_in": "r²SCAN", "starting_structure": "one between the relaxed La3Ni4Ge4 and La3Rh4Ge4, both begun in the structure of La3Ni4Ge4, which is a calculated one from the Open Quantum Materials Database"}, "values": {"mixing_energy_meV_per_atom": 9.2, "interaction_parameter_eV_per_shared_site": 0.136, "formation_energy_eV_per_atom": -0.793, "density_g_per_cm3": 7.58, "volume_Å3_per_atom": 19.64, "volume_above_vegards_law_percent": 0.1, "mean_nearest_neighbour_distances_Å": {"Ni–Ge": 2.4, "Rh–Ge": 2.5}}, "ground_state": {"method": "r²SCAN", "program": "dft", "energy_above_hull_meV_per_atom": 17}, "notes_on_the_results": {"notes": ["Among measured and predicted phases the hull is of LaNiGe (I4_1md) and LaNiRhGe2 (P4/nmm), and lies 8 meV per atom below the end members in this structure, from which the mixing energy is taken.", "The mixing energy takes the end members on the cell's own k-points, and would be 9.0 meV per atom with them on their usual meshes. In our tests on small cells of metals, the k-points left errors of up to 4 meV per atom in the mixing energy.", "The structure is the supercell's average, in La3Ni4Ge4's symmetry, and the atoms lie up to 0.17 Å from its sites. A learned potential took the relaxation's first steps, and DFT finished it."]}, "run_times": {"this_property": ["r²SCAN single point, 9 runs (11 atoms): from 13 s (144 k-points, light settings) to 40 s (144 k-points, spin-polarised, light settings) on 4 vCPUs (AMD EPYC), summing to 3.6 min.", "r²SCAN single point, 3 runs: from 13 s (11 atoms, 480 k-points) to 22 s (22 atoms, 100 k-points, spin-polarised, light settings) on 16 vCPUs (AMD EPYC), summing to 56 s.", "r²SCAN relaxation (11 atoms, 200 k-points, 5 steps): 16 s on 16 vCPUs (AMD EPYC).", "r²SCAN single point with band energies (11 atoms, 200 k-points, bands at 186 k-points): 15 s on 16 vCPUs (AMD EPYC).", "The learned potential PET-MAD, first guess at the structure, which DFT may not use (11 atoms): 12 s on 4 vCPUs (AMD EPYC).", "r²SCAN single point, 9 runs (11 atoms): from 14 s (144 k-points, light settings) to 31 s (400 k-points) on 4 vCPUs (AMD EPYC), summing to 3.2 min.", "r²SCAN single point, 7 runs: from 21 s (22 atoms, 72 k-points, spin-polarised, light settings) to 5.9 min (55 atoms, 120 k-points) on 16 vCPUs (AMD EPYC), summing to 8.7 min.", "r²SCAN relaxation, 2 runs (5 steps): 16 s (11 atoms, 200 k-points) and 5.4 min (55 atoms, 48 k-points) on 16 vCPUs (AMD EPYC).", "r²SCAN relaxation (11 atoms, 72 k-points, 5 steps): 22 s on 4 vCPUs (AMD EPYC).", "r²SCAN single point with band energies (11 atoms, 200 k-points, bands at 174 k-points): 15 s on 16 vCPUs (AMD EPYC).", "The learned potential PET-MAD, relaxations of the shaken end members, with the choice of their supercell (55 atoms): 33 s on 4 vCPUs (AMD EPYC).", "icet and the learned potential PET-MAD, search for a special quasirandom structure, and its relaxation to start DFT from (55 atoms): 57 s on 4 vCPUs (AMD EPYC).", "Together these used 4.9 vCPU-hours.", "Its runs, timed or not, include those on its pure end members."]}}